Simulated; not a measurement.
{"formula": "K3BiCd2O6", "space_group": "C2/m", "property": "refractive index and optical absorption", "method": {"name": "r²SCAN by independent particles, moved to HSE06's gap, without excitons, local fields, phonons or spin–orbit coupling", "program": "dft", "known_error": "In our tests on 54 crystals with direct gaps over 1.2 eV, it missed the refractive index measured below the gap by 3% on average, while Abbe numbers were about a quarter too high, and absorption near the edge was often only half the measured."}, "notes": ["If p, d or f levels of Bi form a band edge, spin–orbit coupling mixes them, which can brighten a weak or forbidden transition, though not one that parity forbids, and can shrink the spread between polarisations.", "The onsets share the error of HSE06's gap. In our tests on 31 oxides and halides of Zn, Cd, Ga, In, Ge, Sn or Sb, HSE06's gap was nearly always narrower than the measured one, by 0.55 eV on average.", "The remaining notes are on the crystal's structure and ground state.", "The gap of an oxide of Zn, Cd, In or tetravalent Sn in r²SCAN is often half the real one."], "structure": {"cell": {"a": 5.889, "b": 10.199, "c": 6.398, "beta": 107.76}, "sites": [["K", "2a", 0, 0, 0], ["K", "4g", 0, 0.3244, 0], ["Bi", "2d", 0, 0.5, 0.5], ["Cd", "4h", 0, 0.166, 0.5], ["O", "4i", 0.2609, 0, 0.6949], ["O", "8j", 0.2172, 0.3472, 0.6915]], "relaxed_in": "r²SCAN", "starting_structure": "a calculated one from the Alexandria database"}, "values": {"refractive_index_at_long_wavelengths": 1.95, "electronic_permittivity": 3.81, "refractive_index_at_589_nm": 2.02, "refractive_index_at_589_nm_by_polarisation": {"perpendicular to the ab plane": 1.96, "along b": 2.05, "along a": 2.05}, "birefringence_at_long_wavelengths": 0.081, "birefringence_at_589_nm": 0.092, "abbe_number": null, "onset_of_direct_absorption_at_1_per_μm_eV": 3.11, "onset_above_band_gap_eV": 0.57, "onset_of_direct_absorption_at_10_per_μm_eV": 3.68, "direct_absorption_at_589_nm_per_μm": 0, "efficiency_of_an_ideal_solar_cell_0.5_μm_thick_by_direct_absorption_percent": 4.1}, "ground_state": {"method": "r²SCAN", "program": "dft", "energy_above_hull_meV_per_atom": 0, "magnetic_order": "none"}, "notes_on_the_results": {"notes": ["Every transition is moved up by 0.94 eV, which makes the least direct gap 2.68 eV, as in HSE06. The band gap in HSE06 is 2.54 eV, and without phonons nothing is absorbed between the two.", "The transition across r²SCAN's least direct gap, at Γ, is forbidden or nearly so: its Kane energy 2|p|²/m is under 0.01 eV. The first transition at that point whose mean Kane energy is 1 eV or more lies 0.64 eV higher.", "Direct absorption that is under 1 per μm, but can still matter in a thick piece, begins at the least direct gap of 2.68 eV.", "Some polarisation reaches 1 per μm at 2.98 eV, and at 3.31 eV all of them do, a spread of 0.33 eV. The first polarisation lies along b and the last at 8° from c, 90° apart.", "Up to 10 eV, the mean ε₂, smoothed by 0.1 eV, has peaks of 2.8 at 4.4 eV, 5.4 at 6.7 eV and 3.6 at 9.1 eV.", "The mean index rises by 0.0649 from 656 to 486 nm, for an Abbe number of 15.8, which doesn't count, since the crystal absorbs at or near those wavelengths.", "Sunlight (AM1.5G) offers 5.7 mA/cm² above the band gap of 2.54 eV, of which a film 500 nm thick on a mirror, with no reflection at its front, absorbs 2.0 by direct transitions. With only the radiative loss of a perfect absorber with that gap, a film's efficiency would be 4.1%."]}, "run_times": {"this_property": ["HSE06 single point with band energies (12 atoms, 63 k-points, bands at 6 k-points): 10 s on 16 vCPUs (AMD EPYC 9R45).", "r²SCAN single point with independent-particle optics (12 atoms, 100 k-points, 98 bands, k·p interpolation between the k-points): 46 s on 4 vCPUs (Intel Xeon).", "r²SCAN single point with independent-particle optics (12 atoms, 100 k-points, 1 k-point for the optics, 19 empty bands): 20 s on 4 vCPUs (Intel Xeon).", "Together these used 7.1 vCPU-minutes."]}}